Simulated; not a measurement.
{"formula": "TeO2", "space_group": "C2", "property": "Bader charges", "method": {"name": "r²SCAN, with Bader's analysis of the density", "program": "our DFT code", "known_error": "In our tests on over 100 crystals, our DFT code's and VASP's mean charges of an element differed by 0.01 e in the median, and by about 0.3 e at most, in perchlorates, where our DFT code's match a calculation with all the electrons."}, "notes": ["A Bader charge is not an oxidation state: in a salt it's usually smaller, and in an alloy it also counts how the atoms share the space.", "Our own script averages the atoms' charges, and gives any maximum of the density on a bond between two like atoms of a non-metal or metalloid to those atoms.", "The values leave out spin–orbit coupling.", "The remaining notes are on the crystal's structure and ground state.", "The gap in r²SCAN is typically 20 to 30% too narrow, by our tests."], "values": {"mean_charges_e": {"Te": 2.41, "O": -1.2}, "mean_basin_volumes_Å3": {"Te": 18.1, "O": 14.8}}, "structure": {"cell": {"a": 7.683, "b": 4.657, "c": 5.363, "beta": 95.55}, "sites": [["Te", "4c", 0.1365, 0, 0.2728], ["O", "2a", 0, 0.7901, 0], ["O", "2b", 0, 0.7952, 0.5], ["O", "4c", 0.1959, 0.214, 0.6871]], "relaxed_in": "r²SCAN", "starting_structure": "a calculated one from the Alexandria database"}, "ground_state": {"method": "r²SCAN", "program": "our DFT code", "energy_above_hull_meV_per_atom": 35, "magnetic_order": "none"}, "notes_on_the_results": {"notes": ["The remaining notes are on the crystal's structure and ground state.", "The crystal lies 35 meV per atom above another structure of this formula, a measured one (COD 1520934) in space group P2_12_12_1.", "Another structure of this formula, a measured one (COD 1530871) in space group P4_32_12, lies 34 meV per atom below the crystal."]}, "run_times": {"this_property": ["Our DFT code, r²SCAN single point with Bader charges (6 atoms, 384 k-points): 19 s on 4 vCPUs (AMD EPYC)."]}}